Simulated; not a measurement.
{"material": "Ruddlesden–Popper Sr₄Ti₃O₁₀ with 1 Ba for Sr in 2 formula units, stress-free", "wanted": "its permittivity, soft modes and gap, as a capacitor's dielectric", "series": ["Ruddlesden–Popper Sr₄Ti₃O₁₀ with n times 1 Ba for Sr, in the lowest arrangement found, stress-free: the share changes", "Ruddlesden–Popper Sr₄Ti₃O₁₀ with 1 M for Sr in 2 formula units, stress-free: M changes"], "method": "Plane-wave PAW DFT in VASP 6.6.1 (a patched build, r10), at 0 K and without spin, in a neutral periodic cell, Sr₇BaTi₆O₂₀. It has a cutoff of 600 eV, mostly the GW potentials, a correction for Pulay stress, and 16 k-points, moved a quarter of a step off Γ. The learned potential PET-MAD relaxed all 2 distinct arrangements of the added and missing atoms. It then searched for distortions from 35 shaken starts, and PBEsol relaxed its lowest 2 minima and went on from the lowest. Each functional relaxed the atoms and the lattice itself, and went on downhill wherever a vibration at Γ was unstable, alone or with a strain, whose stiffness was taken from the learned potential. So only distortions with this cell's period were tried. Force constants are by central differences: along all 99 directions in PBEsol, and along the soft and polar ones (23 in r²SCAN+rVV10 and 25 in the LDA) in the others, with PBEsol's between the rest. Optical permittivities and Born charges are by perturbation theory, which VASP doesn't have for meta-GGAs. So each permittivity that is labelled r²SCAN+rVV10 has that functional's structure and forces, but PBEsol's optical part and Born charges on that structure. For fields of 1 MV/cm, the atoms are relaxed at fixed strain under the field's forces on their zero-field Born charges, with the symmetry that the field leaves. Gaps are on a finer mesh through Γ. A hybrid's is for the r²SCAN+rVV10 structure, as PBEsol's gap there plus the hybrid's change from it on a coarse mesh. The dielectric-dependent hybrid is PBE0 with its share of exact exchange set to 1 over PBEsol's mean optical permittivity there.", "definitions": "Permittivities are relative and at fixed strain, for one domain with classical ions at 0 K, and have no part from moving walls, hopping defects or carriers. a, b and c are the conventional axes of the ideal Ruddlesden–Popper structure, as this cell deforms them. Where it shears them, values along a, b and c are along the three perpendicular directions that lie nearest to them. A mean is a third of the trace. A numerical range is for every force constant being 0.1 eV/Å² stiffer or softer, and a permittivity is given as over a value where a direction that carries a dipole is too flat to resolve. The permittivity between two fields is the change in electric displacement over the change in field, each applied to the relaxed cell. An axis's soft mode is the lowest transverse vibration that gives at least a tenth of the ions' permittivity along it, or else the one that gives most. Where several give about a tenth, a slight change in the forces can change which that is. A negative frequency is an imaginary one. A polar distortion is one that allows a polarisation which the ions on their ideal sites wouldn't, and may be only a dopant's off-centring. Shifts are from the nearest ideal sites, less the anions' mean shift. Their polarisation has no part from the electrons, and includes that of the atoms that move around a dopant or vacancy, which isn't ferroelectricity. Space groups hold within 0.012 Å, and coordinations are Hoppe's effective ones. A cell's framework is the bonds of the cations on Ti's sites, up to 1.3 times each one's mean length. The cell counts as its phase while it keeps most of the ideal framework's bonds, gains few others, and keeps roughly its shape, so it may be tilted, distorted, or rebuilt around a dopant.", "known_errors": ["Against measurements, where the first method is judged by marks that were set beforehand. In these checks alone, a cell with any polar distortion counts as having a 1/ε of 0, since none of the measured crystals is ferroelectric.", "1/ε of titanates and KTaO₃ at room temperature, in r²SCAN+rVV10, PBEsol and the LDA: 5 values are off by a mean 46%, 61% and 32%, or with signs −43%, −61% and −12% (mark 20%). That misses. Scored again afterwards, with each polar cell's own permittivity: 5 values are off by a mean 36%, 42% and 32%, or with signs −33%, −41% and −12%.", "1/ε of rutile, titanates and BaZrO₃ under 50 K, in r²SCAN+rVV10, PBEsol and the LDA: 6 values are off by a mean 32%, 49% and 31%, or with signs −27%, −49% and −2.7% (mark 20%). That misses.", "1/ε between undoped oxides or their axes, in r²SCAN+rVV10, PBEsol and the LDA: 20 changes are off by 23%, 24% and 26% of their mean size (mark 50%); the sign is right in 20, 20 and 20 of 20 (mark 80%). That passes. Scored again afterwards, with each polar cell's own permittivity: 20 changes are off by 24%, 26% and 26% of their mean size; the sign is right in 20, 19 and 20 of 20.", "1/ε with doping or alloying, in rutile, perovskites and MgO, where Al in rutile has only a sign, in r²SCAN+rVV10, PBEsol and the LDA: 7 changes are off by 132%, 122% and 136% of their mean size (mark 50%); the sign is right in 8, 5 and 7 of 10 (mark 80%). That misses. Scored again afterwards, with each polar cell's own permittivity: 7 changes are off by 62%, 72% and 63% of their mean size; the sign is right in 8, 6 and 7 of 10.", "Whether a crystal, alloy or strained film is ferroelectric when cold, in r²SCAN+rVV10, PBEsol and the LDA: it's right in 17, 15 and 17 of 19 (mark 80%). That passes.", "SrTiO₃'s permittivity between ±1 MV/cm at room temperature, from a fit that is probably extrapolated, and which of two directions in rutile a field lowers more, in r²SCAN+rVV10, PBEsol and the LDA: 1 value is off by 39%, 54% and 17%, or with signs 39%, 54% and 17% (mark 30%); the sign is right in 1, 1 and 1 of 1 (mark 100%). That misses.", "Undoped oxides' soft modes at room temperature, in r²SCAN+rVV10, PBEsol and the LDA: 11 values are off by a mean 17%, 27% and 15%, or with signs −14%, −27% and −9% (mark 15%). That misses.", "Undoped oxides' lattice constants at room temperature, in r²SCAN+rVV10, PBEsol and the LDA: 12 values are off by a mean 0.2%, 0.3% and 1.2%, or with signs −0.2%, −0.3% and −1.2% (mark 0.5%). That passes.", "Undoped oxides' optical permittivity, which for the first method is PBEsol's on its structure, in r²SCAN+rVV10, PBEsol and the LDA: 7 values are off by a mean 15%, 16% and 15%, or with signs 15%, 16% and 15% (mark 10%). That misses.", "Undoped oxides' gaps, mostly optical ones, in HSE06, the dielectric-dependent hybrid, r²SCAN+rVV10, PBEsol and the LDA: 18 values are off by a mean 8%, 6%, 29%, 42% and 40%, or with signs −2.6%, 3.0%, −29%, −42% and −40% (mark 10%); 11 changes are off by 38%, 20%, 38%, 48% and 43% of their mean size (mark 50%); the sign is right in 10, 11, 10, 9 and 10 of 11 (mark 80%). That passes.", "A ferroelectric cell's permittivity is that of one frozen domain. So a dopant or strain that makes it more polar can lower it here, and yet raise it at room temperature, by bringing the Curie point nearer. No such permittivity has a check against measurements.", "A finer k-mesh moved a soft mode's force constant by up to 0.1 eV/Å² in rutile, anatase and SrTiO₃, which is about 3% of a permittivity of 100, and 30% of one of 1,000. Equivalent axes can differ by as much. Four cases were repeated whole on finer meshes, which moved their gaps by under 1%.", "In the first 63 repeats in Quantum ESPRESSO, with other potentials, PBEsol's 1/ε differed by a median 3%. Soft crystals differed more: KTaO₃'s permittivity was about 330 here and 2,500 there, and BaO's 109 and 75.", "A doped cell is one arrangement, and not an average over them. So the arrangement, and the cell's shape, can decide the sign of a change, and of a trend with the share.", "The learned potential slightly favours polar forms. Of the first 135 cells that were searched again from another seed, two ended lower, by 1 and 4 meV per formula unit. "], "doubts": ["Some of these results are doubtful; see the notes after them."], "principal_static_permittivities": {"r²SCAN+rVV10": [39.4, 446, 510], "LDA": [36.5, 220, 234]}, "its_share_of_the_ions'_permittivity": {"r²SCAN+rVV10": [0.42, 0.42, 0.22], "LDA": [0.17, 0.17, 0.23]}, "gap_eV": {"r²SCAN+rVV10": 2.23, "LDA": 1.82, "HSE06": 3.36, "dielectric-dependent hybrid": 3.4}, "dielectric-dependent_hybrid's_share_of_exact_exchange": 0.175, "space_group": {"r²SCAN+rVV10": "Amm2, barely polar", "PBEsol": "Amm2, barely polar", "LDA": "Amm2, barely polar"}, "a_b_c_A": {"r²SCAN+rVV10": [3.908, 3.908, 28.16], "LDA": [3.867, 3.867, 27.812]}, "angles_deg": {"r²SCAN+rVV10": [90.0, 90.0, 90.0], "LDA": [90.0, 90.0, 90.0]}, "volume_per_formula_unit_A3": {"r²SCAN+rVV10": 215.08, "LDA": 207.94}, "polarisation_of_the_ions'_shifts_by_formal_charges_uC_per_cm2": {"r²SCAN+rVV10": 0.5, "LDA": 0.4}, "what_explains_them_in_r²SCAN+rVV10": {"by_element": {"Sr": {"shortest_bond_A": 2.465, "coordination": 10.0, "largest_shift_A": 0.04}, "Ba": {"shortest_bond_A": 2.764, "coordination": 12.0, "largest_shift_A": 0.01}, "Ti": {"shortest_bond_A": 1.934, "coordination": 6.0, "largest_shift_A": 0.08}, "O": {"largest_shift_A": 0.07}}, "framework's_bonds": {"ideal": 36, "lost": 0, "new": 0}, "valence_edge": {"elements'_shares": {"O": 0.99}}, "conduction_edge": {"elements'_shares": {"Ti": 0.95}}}, "changes": {"from": "Ruddlesden–Popper Sr₄Ti₃O₁₀, stress-free", "the gap, in eV": {"r²SCAN+rVV10": -0.04, "LDA": -0.06, "HSE06": -0.04, "dielectric-dependent hybrid": -0.05, "methods_agree_on_the_sign": "yes"}}, "r²SCAN+rVV10_structure": {"cell_A": [[3.908, 3.908, 0.0], [3.908, -3.908, 0.0], [-1.954, -1.954, -14.08]], "fractional_positions": {"Sr": "0.2032 0.5000 0.4063; 0.7030 0.0000 0.4060; 0.2979 0.0000 0.5958; 0.5684 0.0000 0.1367; 0.4311 0.0000 0.8623; 0.7979 0.5000 0.5958; 0.9308 0.5000 0.8615", "Ba": "0.0689 0.5000 0.1377", "Ti": "0.3598 0.5000 0.7195; 0.1413 0.0000 0.2825; 0.8597 0.0000 0.7194; 0.9990 0.0000 0.9980; 0.6413 0.5000 0.2826; 0.4990 0.5000 0.9981", "O": "0.1108 0.2501 0.7218; 0.1108 0.7499 0.7218; 0.2907 0.5000 0.5814; 0.4299 0.5000 0.8599; 0.3922 0.2482 0.2808; 0.6110 0.2501 0.7218; 0.2100 0.0000 0.4199; 0.7908 0.0000 0.5816; 0.0694 0.0000 0.1387; 0.9300 0.0000 0.8599; 0.2505 0.2479 0.9969; 0.3922 0.7518 0.2808; 0.6110 0.7499 0.7218; 0.2505 0.7521 0.9969; 0.8885 0.7518 0.2808; 0.8885 0.2482 0.2808; 0.7100 0.5000 0.4199; 0.5693 0.5000 0.1387; 0.7463 0.7521 0.9969; 0.7463 0.2479 0.9969"}}, "notes_on_the_results": {"doubts": ["In r²SCAN+rVV10 and PBEsol a vibration that carries a dipole is so soft that the static permittivity along b (the most polarisable axis in PBEsol) is uncertain by more than 20%.", "The functionals differ more than twofold on the static permittivity along b (the most polarisable axis in PBEsol)."]}, "run_times": ["a search with the learned potential PET-MAD (34 atoms): 138 s on 16 vCPUs (AMD EPYC).", "PBEsol relaxation in VASP, 3 runs (34 atoms): 303 to 780 s each on 32 vCPUs (AMD EPYC, Intel Xeon).", "PBEsol forces on displaced atoms in VASP, 6 runs (34 atoms): 1,053 to 2,169 s each on 32 vCPUs (AMD EPYC, Intel Xeon).", "r²SCAN+rVV10 relaxation in VASP (34 atoms): 1,338 s on 32 vCPUs (Intel Xeon).", "PBEsol permittivity and Born charges by perturbation theory in VASP, 2 runs (34 atoms): 1,470 to 2,749 s each on 32 vCPUs (AMD EPYC, Intel Xeon).", "r²SCAN+rVV10 forces on displaced atoms in VASP, 7 runs (34 atoms): 886 to 1,451 s each on 32 vCPUs (AMD EPYC, Intel Xeon).", "r²SCAN+rVV10 relaxation under constant forces in VASP, 3 runs (34 atoms): 766 to 2,549 s each on 32 vCPUs (AMD EPYC, Intel Xeon).", "r²SCAN+rVV10 levels on a fine mesh in VASP (34 atoms): 241 s on 32 vCPUs (AMD EPYC).", "PBEsol relaxation under constant forces in VASP (34 atoms): 903 s on 32 vCPUs (AMD EPYC).", "PBEsol levels on a fine mesh in VASP, 2 runs (34 atoms): 200 to 341 s each on 32 vCPUs (AMD EPYC).", "LDA relaxation in VASP (34 atoms): 682 s on 32 vCPUs (Intel Xeon).", "LDA forces on displaced atoms in VASP, 3 runs (34 atoms): 775 to 1,661 s each on 32 vCPUs (AMD EPYC).", "LDA permittivity and Born charges by perturbation theory in VASP (34 atoms): 3,156 s on 32 vCPUs (Intel Xeon).", "LDA relaxation under constant forces in VASP (34 atoms): 641 s on 32 vCPUs (AMD EPYC).", "LDA levels on a fine mesh in VASP (34 atoms): 219 s on 32 vCPUs (Intel Xeon).", "HSE06 single point in VASP (34 atoms): 1,681 s on 32 vCPUs (AMD EPYC).", "dielectric-dependent hybrid single point in VASP (34 atoms): 1,679 s on 32 vCPUs (AMD EPYC)."]}